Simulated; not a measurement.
{"formula": "RuRh4Ga5", "space_group": "P4/mmm", "property": "Mössbauer parameters", "of": {"nucleus": "99Ru"}, "method": {"name": "r²SCAN", "program": "dft", "known_error": "In our tests its isomer shifts missed 11 measured ones by 0.06 mm/s on average, of a range of 1.9."}, "notes": ["The parameters are for atoms at rest. Velocities are for the γ ray of 89.4 keV. The coupling is eQVzz, for the excited level's tabulated quadrupole moment Q of +231 mb (Stone, IAEA, INDC(NDS)-0833, 2021).", "The isomer shift is against Ru metal, from the density at the nucleus by a straight line that is fitted to the measured shifts of 11 sites. Four of those are complex ions, which we calculated in salts of our own choice. We haven't compared this nucleus's calculated couplings with measured ones."], "structure": {"cell": {"a": 3.005, "c": 14.964}, "sites": [["Ru", "1a", 0, 0, 0], ["Rh", "2g", 0, 0, 0.2013], ["Rh", "2g", 0, 0, 0.4003], ["Ga", "1d", 0.5, 0.5, 0.5], ["Ga", "2h", 0.5, 0.5, 0.0962], ["Ga", "2h", 0.5, 0.5, 0.2981]], "relaxed_in": "r²SCAN", "starting_structure": "a calculated one from the Open Quantum Materials Database"}, "values": {"sites": {"Ru": {"isomer_shift_mm_per_s": -0.62, "quadrupole_coupling_mm_per_s": 0.31, "Vzz_1e21_V_per_m2": 4.01, "asymmetry": 0, "Vzz_axis": "along c"}}}, "ground_state": {"method": "r²SCAN", "program": "dft", "energy_above_hull_meV_per_atom": 14, "magnetic_order": "none"}, "notes_on_the_results": {"notes": ["By Löwdin's projections, Ru's d orbitals hold 7.60 electrons, and dxy + dx²−y² − (dxz + dyz)/2 − dz² is −0.01, with z along the axis of Vzz. These counts move charge from anions to cations, so they compare only between sites with like neighbours, and to about 0.03 electron. A positive imbalance makes Vzz more positive, but uneven p orbitals, which aren't counted, often outweigh it."]}, "run_times": {"this_property": ["r²SCAN single point with electric field gradients (10 atoms, 2,888 k-points): 16 s on 16 vCPUs (AMD EPYC).", "r²SCAN single point with electric field gradients (10 atoms, 1,350 k-points): 37 s on 4 vCPUs (AMD EPYC).", "r²SCAN single point (10 atoms, 676 k-points): 31 s on 4 vCPUs (AMD EPYC).", "Together these used 8.8 vCPU-minutes."]}}